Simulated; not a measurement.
{"formula": "Ti5Ni4Ru", "space_group": "P4/mmm", "property": "relaxed structure and formation energy", "method": {"name": "r²SCAN", "program": "dft", "known_error": "On alloys and other crystals with few anions or none in our tests, it missed measured formation enthalpies by 0.05 eV per atom and volumes by 1.5% on average. Its competing phases and elements may have used any of our builds. Put on one zero, their energies agreed within 0.13 meV per atom in nine of ten, but about one magnetic run in fifty ended in another state."}, "notes": ["A learned potential took the relaxation's first steps, and DFT finished it. No distortion of lower symmetry was looked for, except any that an order of spins or orbitals brings, so the crystal may be unstable against one.", "The hull is built from a list of measured and predicted phases of these elements, in the same method. Most of those were relaxed by a learned potential and then loosely by DFT, which in a few left the potential's cell as it was.", "In our tests the cohesive energies of 22 transition metals missed by 0.4 eV per atom on average, and a compound carries its elements' errors in proportion.", "The states at the Fermi level are averaged over about 0.1 eV.", "A label such as Ti1 counts that element's sites, in the structure's order.", "The formation energy is relative to ω-Ti (lower in r²SCAN than its usual form), ferromagnetic fcc Ni and hcp Ru.", "Our list of phases has no other structure of this formula, so none was compared."], "values": {"formation_energy_eV_per_atom": -0.424, "energy_above_hull_meV_per_atom": 64, "cohesive_energy_eV_per_atom": 5.26, "band_gap_eV": 0.0, "states_at_fermi_level_per_eV_per_atom": 1.08, "unenhanced_sommerfeld_coefficient_mJ_per_K2_per_mol_of_atoms": 2.56, "density_g_per_cm3": 7.04, "volume_Å3_per_atom": 13.57, "magnetic_order": "none", "dimensions_of_bonding": 3, "is_polar": false, "nearest_neighbours_Å": {"Ti–Ni": 2.57, "Ti–Ru": 2.63}, "neighbours": {"Ti1": "8 Ni at 2.62 Å and 6 Ti (2 at 2.93 and 4 at 3.03 Å)", "Ti2": "8 Ni (4 at 2.57 and 4 at 2.61 Å) and 6 Ti (1 at 2.93, 1 at 2.94 and 4 at 3.03 Å)", "Ti3": "4 Ni at 2.59 Å, 4 Ru at 2.63 Å and 6 Ti (1 at 2.94, 4 at 3.03 and 1 at 3.06 Å)", "Ni1": "8 Ti (4 at 2.57 and 4 at 2.62 Å) and 6 Ni (1 at 2.91, 1 at 3.01 and 4 at 3.03 Å)", "Ni2": "8 Ti (4 at 2.59 and 4 at 2.61 Å), 5 Ni (1 at 2.91 and 4 at 3.03 Å) and 1 Ru at 2.98 Å", "Ru": "8 Ti at 2.63 Å, 2 Ni at 2.98 Å and 4 Ru at 3.03 Å"}, "lowest_mixture_of_other_formulas": [{"formula": "TiNi", "space_group": "Cmcm", "share_of_atoms": 0.8, "formation_energy_eV_per_atom": -0.4, "structure_is_from": "the Materials Project"}, {"formula": "TiRu", "space_group": "Pm-3m", "share_of_atoms": 0.2, "formation_energy_eV_per_atom": -0.839, "structure_is_from": "the Materials Project"}], "energy_above_that_mixture_meV_per_atom": 64}, "structure": {"cell": {"a": 3.029, "c": 14.794}, "sites": [["Ti", "1a", 0, 0, 0], ["Ti", "2g", 0, 0, 0.1979], ["Ti", "2g", 0, 0, 0.3967], ["Ni", "2h", 0.5, 0.5, 0.1019], ["Ni", "2h", 0.5, 0.5, 0.2983], ["Ru", "1d", 0.5, 0.5, 0.5]], "relaxed_in": "r²SCAN", "before_relaxation": {"source": "a calculated one from the Alexandria database", "space_group": "P4/mmm", "cell": {"a": 3.056, "c": 14.836}, "sites": [["Ti", "1a", 0, 0, 0], ["Ti", "2g", 0, 0, 0.1976], ["Ti", "2g", 0, 0, 0.3964], ["Ni", "2h", 0.5, 0.5, 0.1009], ["Ni", "2h", 0.5, 0.5, 0.2981], ["Ru", "1d", 0.5, 0.5, 0.5]]}}, "notes_on_the_results": {"notes": ["No lower state came from starting with parallel or opposed spins."]}, "run_times": {"relaxation_and_ground_state": ["The learned potential PET-OMat, first guess at the structure, which DFT may not use (10 atoms): 10 s on 4 vCPUs (AMD EPYC).", "r²SCAN single point, 18 runs: from 9 s (10 atoms, 256 k-points, light settings) to 47 s (20 atoms, 128 k-points, spin-polarised, light settings) on 4 vCPUs (AMD EPYC), summing to 8.4 min.", "r²SCAN single point, 4 runs (20 atoms, spin-polarised): from 21 s (128 k-points, light settings) to 62 s (338 k-points) on 16 vCPUs (AMD EPYC), summing to 2.8 min.", "r²SCAN relaxation (10 atoms, 288 k-points, 7 steps): 24 s on 4 vCPUs (AMD EPYC).", "r²SCAN single point with band energies (10 atoms, 324 k-points, bands at 169 k-points): 11 s on 16 vCPUs (AMD EPYC).", "Together these used 83 vCPU-minutes."]}}